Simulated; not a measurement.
{"formula": "LuAlO3", "space_group": "Pnma", "property": "electronic permittivity and Born charges", "method": {"name": "HSE06 perturbation theory, with the ions held, on the structure from r²SCAN", "program": "our DFT code", "known_error": "In our tests of HSE06 on 19 crystals without moments, the electronic permittivity was typically 2% from the measured one, and at worst 35% too low."}, "notes": ["The indices and the reflectance, at normal incidence, hold well below the gap and above the vibrations, and the polarisability is by Clausius and Mossotti's relation. A single permittivity is a mean over directions, and the single index and the reflectance follow from the mean electronic permittivity. The principal indices are listed lowest first, and the birefringence is their spread.", "Tensors have x along a and y in the plane of a and b, and a Born tensor is that of the atom at its site's listed position, with a row for each direction of the field. An element's sites are numbered in the structure's order.", "The structure's stability wasn't tested in HSE06.", "The remaining notes are on the crystal's structure and ground state.", "The gap in r²SCAN is typically 20 to 30% too narrow, by our tests."], "caution": "The crystal's structure or ground state is in some doubt; see the notes after the results.", "values": {"electronic_permittivity": 3.69, "refractive_index": 1.92, "principal_refractive_indices": [1.905, 1.924, 1.935], "birefringence": 0.029, "reflectance_below_the_gap": 0.099, "electronic_polarisability_Å3_per_formula_unit": 5.6, "electronic_permittivity_tensor": [[3.7, 0, 0], [0, 3.63, 0], [0, 0, 3.74]], "born_charges_e": [{"site": "Lu", "mean": 3.75, "tensor": [[3.77, 0, -0.01], [0, 3.6, 0], [0.16, 0, 3.88]]}, {"site": "Al", "mean": 3.0, "tensor": [[3.03, -0.07, 0.18], [-0.01, 2.99, 0.13], [0.03, -0.01, 2.97]]}, {"site": "O1", "mean": -2.25, "tensor": [[-2.1, 0, -0.27], [0, -2.29, 0], [-0.34, 0, -2.37]]}, {"site": "O2", "mean": -2.25, "tensor": [[-2.35, 0.07, 0.05], [0.07, -2.15, -0.13], [0.02, -0.16, -2.24]]}]}, "measured": ["Measured: refractive index 1.94 (single crystal, at 365 nm, Ce-activated).", "Measured: refractive index 1.94 (298 K, Ce-activated)."], "structure": {"cell": {"a": 5.33, "b": 7.307, "c": 5.094}, "sites": [["Lu", "4c", 0.0632, 0.25, 0.484], ["Al", "4a", 0, 0, 0], ["O", "4c", 0.471, 0.25, 0.5971], ["O", "8d", 0.2008, 0.5503, 0.6992]], "relaxed_in": "r²SCAN", "starting_structure": "a calculated one from the Materials Project"}, "ground_state": {"method": "r²SCAN", "program": "our DFT code", "energy_above_hull_meV_per_atom": 8, "magnetic_order": "none"}, "notes_on_the_results": {"notes": ["The field's k-mesh was a little too coarse. So the response is corrected by two thirds of the change that r²SCAN shows from that mesh to a converged one, since HSE06's electronic permittivity changed by about that share in our tests. Uncorrected, its mean is 3.69.", "The remaining notes are on the crystal's structure and ground state.", "Only estimates put some other structures of this formula higher, so one may still be lower. They rest partly on a stored DFT result in VASP's r²SCAN+rVV10, shifted by a fit to the scale of our DFT code's r²SCAN, and partly on structures that a learned potential relaxed, and DFT didn't."]}, "run_times": {"this_property": ["Our DFT code, HSE06 single point (20 atoms, 18 k-points): 21 s on 16 vCPUs (AMD EPYC).", "Our DFT code, HSE06 DFPT permittivity and Born charges with their ground state (20 atoms, 18 k-points): 5.4 min on 16 vCPUs (Intel Xeon).", "Our DFT code, r²SCAN DFPT permittivity and Born charges with their ground state (20 atoms, 18 k-points): 2.3 min on 4 vCPUs (Intel Xeon).", "Our DFT code, r²SCAN DFPT permittivity and Born charges with their ground state (20 atoms, 54 k-points, 96-point k-mesh for the field's response in a reduced basis): 84 s on 16 vCPUs (AMD EPYC).", "Together these used 2.1 vCPU-hours."]}}